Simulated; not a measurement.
{"formula": "YCoAl2", "space_group": "Cmcm", "property": "phonon spectrum", "method": {"name": "harmonic phonons by finite displacements in r²SCAN", "program": "The DFT code for the forces and phonopy 4.13 for the interpolation, with our own scripts for the force constants and sums", "known_error": "In our tests on crystals that r²SCAN makes metals without moments, the entropy at 298 K was typically 2% from the measured one and at worst 13% too low (13 crystals), the highest optical frequency at Γ, without any longitudinal shift, typically 4% and at worst 14% (14), and the zone's boundary wasn't tested."}, "notes": ["The force constants are from frozen waves at 14 distinct wavevectors, on a superlattice that is at least 13 Å across.", "The electrons are smeared by 0.15 eV, which weakens any anomaly that comes from the Fermi surface.", "The sums over the modes are given whether or not the crystal survives to each temperature, and leave out anharmonicity, thermal expansion and the electrons' part.", "The k-points can move a metal's low modes far: in our tests a denser mesh raised one by half in one metal, and made a large imaginary one real in another.", "An instability that the Fermi surface causes between the calculated wavevectors could be missed, as could a weak one to a uniform strain.", "The Debye temperature is that of a Debye spectrum with the same mean frequency, and can lie far from the usual one, which rests on the sound waves.", "The dispersion's lines are in the reciprocal axes of the conventional cell, and run from Γ up to the wave that doubles the primitive cell. A point with * is interpolated, which is least sure for the lowest branches, and can make a real mode imaginary.", "Wavevectors q are in the reciprocal axes of the conventional cell. After ≡ comes the shortest equivalent one.", "The remaining notes are on the crystal's structure and ground state.", "r²SCAN puts the magnetic metals Cr, Fe and Co too low in energy beside many of their compounds, so one that has been made can seem unstable, most of all where that element is among its competing phases."], "values": {"has_imaginary_modes": false, "highest_frequency_cm-1": 356, "optical_frequencies_at_gamma_cm-1": [114, 133, 136, 140, 145, 163, 163, 181, 207, 226, 250, 254, 262, 264, 289, 295, 297, 323, 330, 331, 355], "frequencies_at_zone_boundary_cm-1": {"q = (1/2, 1/2, 0)": [77, 109, 115, 123, 134, 135, 139, 154, 165, 170, 197, 202, 204, 217, 223, 243, 265, 270, 301, 305, 317, 318, 351, 353], "q = (1, 0, 0) ≡ (0, 1, 0)": [77, 82, 101, 107, 117, 128, 129, 148, 154, 171, 182, 192, 209, 214, 255, 265, 269, 293, 294, 297, 319, 325, 334, 350], "q = (0, 0, 1/2)": [83, 83, 97, 97, 118, 118, 142, 142, 160, 160, 172, 172, 243, 243, 260, 260, 277, 277, 281, 281, 328, 328, 353, 353], "q = (1, 0, 1/2) ≡ (0, 1, 1/2)": [97, 97, 97, 97, 125, 125, 143, 143, 168, 168, 177, 177, 204, 204, 273, 273, 276, 276, 277, 277, 323, 323, 355, 355], "q = (1/2, 1/2, 1/2)": [104, 104, 112, 112, 135, 135, 145, 145, 166, 166, 202, 202, 226, 226, 234, 234, 273, 273, 296, 296, 309, 309, 354, 354]}, "dispersion_cm-1": {"(ζ, 0, 0)": {"ζ = 0": [0, 0, 0, 114, 133, 136, 140, 145, 163, 163, 181, 207, 226, 250, 254, 262, 264, 289, 295, 297, 323, 330, 331, 355], "ζ = 1/4*": [65, 87, 103, 116, 126, 137, 138, 145, 152, 171, 184, 201, 223, 230, 248, 248, 253, 287, 294, 303, 324, 326, 344, 354], "ζ = 1/2": [89, 110, 114, 123, 124, 131, 150, 155, 161, 173, 195, 197, 211, 225, 227, 241, 266, 269, 298, 308, 317, 318, 351, 352], "ζ = 3/4*": [86, 109, 110, 126, 128, 133, 137, 151, 154, 171, 181, 187, 201, 217, 242, 261, 263, 287, 299, 306, 318, 322, 345, 352], "ζ = 1": [77, 82, 101, 107, 117, 128, 129, 148, 154, 171, 182, 192, 209, 214, 255, 265, 269, 293, 294, 297, 319, 325, 334, 350]}, "(0, ζ, 0)": {"ζ = 0": [0, 0, 0, 114, 133, 136, 140, 145, 163, 163, 181, 207, 226, 250, 254, 262, 264, 289, 295, 297, 323, 330, 331, 355], "ζ = 1/4*": [24, 29, 40, 112, 134, 134, 137, 142, 156, 169, 181, 207, 220, 251, 253, 256, 268, 289, 295, 297, 322, 330, 332, 354], "ζ = 1/2": [45, 57, 82, 105, 129, 131, 133, 134, 157, 172, 182, 207, 209, 238, 252, 260, 271, 290, 295, 297, 321, 328, 333, 352], "ζ = 3/4*": [64, 83, 94, 119, 120, 122, 129, 131, 160, 174, 182, 197, 209, 220, 254, 264, 271, 292, 294, 297, 319, 326, 333, 350], "ζ = 1": [77, 82, 101, 107, 117, 128, 129, 148, 154, 171, 182, 192, 209, 214, 255, 265, 269, 293, 294, 297, 319, 325, 334, 350]}, "(0, 0, ζ)": {"ζ = 0": [0, 0, 0, 114, 133, 136, 140, 145, 163, 163, 181, 207, 226, 250, 254, 262, 264, 289, 295, 297, 323, 330, 331, 355], "ζ = 1/8*": [22, 27, 35, 114, 127, 136, 144, 144, 162, 163, 176, 204, 228, 253, 254, 261, 264, 287, 294, 295, 324, 330, 334, 356], "ζ = 1/4*": [44, 54, 68, 113, 116, 136, 140, 149, 161, 162, 165, 198, 232, 253, 257, 260, 263, 283, 290, 290, 325, 330, 341, 356], "ζ = 3/8*": [65, 78, 92, 106, 108, 132, 138, 152, 156, 161, 163, 186, 237, 249, 258, 262, 269, 280, 284, 285, 327, 329, 348, 356], "ζ = 1/2": [83, 83, 97, 97, 118, 118, 142, 142, 160, 160, 172, 172, 243, 243, 260, 260, 277, 277, 281, 281, 328, 328, 353, 353]}}, "density_of_states": {"bin_width_cm-1": 20, "percent_of_modes": [0, 0, 1, 2, 5, 8, 11, 9, 8, 5, 7, 5, 5, 8, 9, 4, 6, 8]}, "mean_frequency_cm-1": 211, "mean_frequency_by_element_cm-1": {"Y": 132, "Co": 181, "Al": 265}, "debye_temperature_of_the_mean_frequency_K": 405, "widest_gap_cm-1": 0, "zero_point_energy_meV_per_atom": 39.2, "vibrational_free_energy_meV_per_atom": {"50 K": 39, "100 K": 37, "200 K": 22, "298 K": -2, "600 K": -118, "1000 K": -331}, "vibrational_entropy_J_per_K_mol_atoms": {"50 K": 1.8, "100 K": 7.7, "200 K": 19.4, "298 K": 28.0, "600 K": 44.6, "1000 K": 57.1}, "isochoric_heat_capacity_J_per_K_mol_atoms": {"50 K": 4.6, "100 K": 12.8, "200 K": 20.3, "298 K": 22.7, "600 K": 24.3, "1000 K": 24.7}, "isochoric_specific_heat_at_298_K_J_per_g_K": 0.449, "mean_on_site_force_constant_N_per_m": {"Y": 103, "Co": 127, "Al": 119}, "rms_displacement_along_one_axis_at_298_K_Å": {"Y": 0.083, "Co": 0.077, "Al": 0.082}, "rms_displacement_along_one_axis_at_0_K_Å": {"Y": 0.04, "Co": 0.042, "Al": 0.052}, "rms_displacement_by_axis_at_298_K_Å": {"Y": {"a": 0.091, "b": 0.076, "c": 0.08}, "Co": {"a": 0.072, "b": 0.087, "c": 0.072}, "Al": {"a": 0.077, "b": 0.093, "c": 0.074}}}, "structure": {"cell": {"a": 4.004, "b": 10.134, "c": 6.959}, "sites": [["Y", "4c", 0, 0.0581, 0.25], ["Co", "4c", 0, 0.7843, 0.25], ["Al", "8f", 0, 0.3352, 0.0568]], "relaxed_in": "r²SCAN", "starting_structure": "a calculated one from the Materials Project"}, "ground_state": {"method": "r²SCAN", "program": "dft", "energy_above_hull_meV_per_atom": 15, "magnetic_order": "none"}, "notes_on_the_results": {"notes": ["The zone's boundary is listed only where a wave doubles the cell. The softest mode there has 66% of its kinetic energy on Y, 23% on Al and 11% on Co. Y moves furthest.", "The spectrum has no gap wider than 6 cm⁻¹."]}, "run_times": {"this_property": ["r²SCAN single point (8 atoms, 768 k-points): 38 s on 4 vCPUs (AMD EPYC).", "r²SCAN single point, 74 runs: from 21 s (8 atoms, 768 k-points) to 2.6 min (32 atoms, 192 k-points) on 16 vCPUs, summing to 98 min.", "phonopy, phonon spectrum and thermal properties from given force constants (8 atoms): 1 s on 4 vCPUs (AMD EPYC).", "phonopy, phonon density of states from given force constants (8 atoms): 1 s on 4 vCPUs (AMD EPYC).", "phonopy, phonon dispersion from given force constants (8 atoms): 2 s on 4 vCPUs (AMD EPYC).", "Together these used 26 vCPU-hours."]}}